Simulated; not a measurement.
{"guest": "Ru", "face": "PtSi(011)", "about": "Ru in place of Si, from the face inwards. That bears on whether it gathers at the face of a growing film of PtSi, or is buried in it. The face was cut from the crystal with a = 5.66, b = 3.63, c = 5.97 Å, with Si outermost.", "method": "Plane-wave PAW DFT in VASP 6.6.1, with its usual datasets at 450 eV. rev-vdW-DF2 made the structures, from the proposals of the learned potential PET-MAD. RPBE, BEEF-vdW and r²SCAN+rVV10 are single points on those, with all lengths scaled to each one's own lattice. The face is an ideal one, in a small cell with no other defect, and energies are electronic unless they say otherwise. The slab is Pt32Si32, 11.3 Å thick with its lowest 20 atoms held, in a cell of 0.79 nm² by 24.9 Å. Its k-mesh is 3×3 for structures and 4×4 shifted for energies, which are extrapolated from a Gaussian smearing of 0.2 eV, and have a dipole correction. The slab's runs have no spin, and each state was tested for a magnet from one start in rev-vdW-DF2. As the clean slab relaxed, an atom moved by 0.34 Å from the ideal cut. Against rev-vdW-DF2's, lengths are +0.7% in RPBE, +0.5% in BEEF-vdW, -0.5% in r²SCAN+rVV10. The guest is counted from solid Ru, and the atom that it replaces from solid Si, which needn't be in equilibrium with this compound.", "search": "One Si atom was replaced in each of 4 of its planes. At each site, PET-MAD relaxed 32 starts up to 1.5 Å off the site, and DFT the lowest one or two that stayed within 2.4 Å of it and left the other atoms on theirs. Any structure in which whole planes of the film had slid was set aside, even if lower, since these values are for the unfaulted film. The guest may be lower between the atoms, on top of the face, or where a neighbour has filled the site, none of which is sought here, and nor is any barrier.", "known_errors": ["Our check against measurements, mostly quoted ones, had only lone atoms in pure metals, with no halogen and only two on a lattice site. It added the interstitials' zero-point energies. For the deepest H's energy against the enthalpy of solution in the bulk, in 14 cases (H), rev-vdW-DF2 was off by a mean 0.11 eV (24% of their mean size), and by 21% in the changes between them, which met our mark. The first figure is 42% in RPBE, 52% in BEEF-vdW and 23% in r²SCAN+rVV10. For the face's state against the deepest, beside the enthalpy of segregation, in 15 cases (C, S, Si and H), rev-vdW-DF2 was off by a mean 0.29 eV (23% of their mean size), and by 56% in the changes between them, which missed our mark. The first figure is 25% in RPBE, 25% in BEEF-vdW and 30% in r²SCAN+rVV10. Those on a lattice site were off by 0.70 eV (50%) and 0.75 eV (79%), against measurements that we had marked beforehand as weak.", "In random samples, the differences between a case's states and tops moved by a mean 0.01 eV (1% of their mean size) and at most 0.10 eV, in 174 cases, with two more k-points each way in rev-vdW-DF2. Lone atoms' formation energies then moved by a mean 0.01 eV (1% of their mean size) and at most 0.14 eV, in 171 cases. The Bader charges' grid wasn't tested.", "Our DFT code, a second code with its own datasets, differed on the energies between states and tops by a mean 0.02 eV (1% of their mean size) and at most 0.14 eV, in 122 cases, and in r²SCAN+rVV10 by a mean 0.02 eV (1% of their mean size) and at most 0.15 eV, in 122 cases. It didn't repeat the formation energies.", "On lattice sites, a larger slab moved those differences in rev-vdW-DF2 by a mean 0.11 eV (13% of their mean size) and at most 0.53 eV, in 18 cases, and the formation energies by a mean 0.09 eV (5% of their mean size) and at most 0.59 eV, in 20 cases.", "Between the atoms, a larger slab moved those differences in rev-vdW-DF2 by a mean 0.08 eV (4% of their mean size) and at most 0.37 eV, in 9 cases, and the formation energies by a mean 0.05 eV (4% of their mean size) and at most 0.20 eV, in 9 cases.", "With three times the starts, on the same potential, 1 of 119 states and 1 of 15 tops were new or over 0.05 eV lower."], "sites": [{"site_under_the_outermost_atoms_Å": 0.0, "the_guest_lies": "beside or over the vacancy, rather than in it", "formation_energy_eV": {"rev-vdW-DF2": 2.36, "RPBE": 1.99, "BEEF-vdW": 1.99, "r²SCAN+rVV10": 2.33, "range": "0.37 eV, 17% of their mean size", "signs": "agree"}, "energy_over_that_at_5.1_Å_eV": {"rev-vdW-DF2": -0.37, "RPBE": -0.34, "BEEF-vdW": -0.33, "r²SCAN+rVV10": -0.31, "range": "0.06 eV, 18% of their mean size", "signs": "agree"}, "in_rev-vdW-DF2": {"move_off_the_site_Å": 1.83, "height_over_the_clean_face's_outermost_atoms_Å": -1.83, "nearest_neighbours_Å": {"Si": [2.26, 2.26, 2.31], "Pt": [2.58, 2.63, 2.67, 2.68, 2.8]}, "bader_charge_e": -0.62, "largest_move_of_a_film_atom_Å": 0.91, "it_and_its_neighbours_Å": "Ru 0.00 0.00 -1.83; Si 1.34 1.59 -0.95; Si -1.37 1.22 -3.16; Si 1.02 -1.68 -3.05; Pt -2.30 -0.35 -0.70; Pt 0.20 -2.43 -0.84; Pt -1.06 2.23 -0.83; Pt 2.50 -0.62 -1.12; Pt 0.92 0.61 -4.40"}}, {"site_under_the_outermost_atoms_Å": 1.9, "the_guest_lies": "beside or over the vacancy, rather than in it", "formation_energy_eV": {"rev-vdW-DF2": 2.31, "RPBE": 1.97, "BEEF-vdW": 1.83, "r²SCAN+rVV10": 2.29, "range": "0.48 eV, 23% of their mean size", "signs": "agree"}, "energy_over_that_at_5.1_Å_eV": {"rev-vdW-DF2": -0.42, "RPBE": -0.36, "BEEF-vdW": -0.49, "r²SCAN+rVV10": -0.35, "range": "0.14 eV, 35% of their mean size", "signs": "agree"}, "in_rev-vdW-DF2": {"move_off_the_site_Å": 1.29, "height_over_the_clean_face's_outermost_atoms_Å": -2.32, "nearest_neighbours_Å": {"Si": [2.32, 2.43, 2.57, 2.61], "Pt": [2.66, 2.77, 2.79, 2.82]}, "bader_charge_e": -0.35, "largest_move_of_a_film_atom_Å": 0.96, "it_and_its_neighbours_Å": "Ru 0.00 0.00 -2.32; Si -1.80 -1.33 -2.94; Si -0.39 -1.79 -0.72; Si -1.41 2.01 -1.53; Si -0.32 0.45 -4.87; Pt 0.92 2.02 -0.86; Pt -1.80 0.02 -0.22; Pt 0.59 -1.78 -4.39; Pt 1.98 1.05 -4.03"}}, {"site_under_the_outermost_atoms_Å": 3.1, "the_guest_lies": "in the site", "formation_energy_eV": {"rev-vdW-DF2": 2.53, "RPBE": 2.23, "BEEF-vdW": 2.1, "r²SCAN+rVV10": 2.52, "range": "0.43 eV, 18% of their mean size", "signs": "agree"}, "energy_over_that_at_5.1_Å_eV": {"rev-vdW-DF2": -0.2, "RPBE": -0.1, "BEEF-vdW": -0.21, "r²SCAN+rVV10": -0.13, "range": "0.11 eV, 69% of their mean size", "signs": "agree"}, "in_rev-vdW-DF2": {"move_off_the_site_Å": 0.51, "height_over_the_clean_face's_outermost_atoms_Å": -2.6, "nearest_neighbours_Å": {"Si": [2.43, 2.56, 2.57, 2.74], "Pt": [2.73, 2.75, 2.76, 2.77, 2.9, 2.9]}, "bader_charge_e": -0.21, "largest_move_of_a_film_atom_Å": 0.86, "it_and_its_neighbours_Å": "Ru 0.00 0.00 -2.60; Si 0.12 -2.36 -2.02; Si -0.64 1.60 -0.71; Si 1.25 -0.75 -0.49; Pt -1.21 -0.62 -0.23; Si -1.09 -1.26 -4.78; Pt 1.71 1.53 -1.09; Pt 2.33 0.61 -3.96; Pt -2.33 0.67 -3.95; Pt 1.12 -2.05 -4.32; Pt 0.12 2.44 -4.17"}}, {"site_under_the_outermost_atoms_Å": 5.1, "the_guest_lies": "beside or over the vacancy, rather than in it", "formation_energy_eV": {"rev-vdW-DF2": 2.73, "RPBE": 2.33, "BEEF-vdW": 2.32, "r²SCAN+rVV10": 2.64, "range": "0.41 eV, 16% of their mean size", "signs": "agree"}, "in_rev-vdW-DF2": {"move_off_the_site_Å": 1.94, "height_over_the_clean_face's_outermost_atoms_Å": -3.12, "nearest_neighbours_Å": {"Si": [2.3, 2.32, 2.34], "Pt": [2.54, 2.65, 2.71, 2.77, 2.8]}, "bader_charge_e": -0.57, "largest_move_of_a_film_atom_Å": 0.38, "it_and_its_neighbours_Å": "Ru 0.00 0.00 -3.12; Si 1.42 1.80 -3.07; Si 1.39 -0.94 -1.51; Si -1.71 0.63 -1.64; Pt 0.03 -2.32 -4.15; Pt -2.34 -0.50 -4.25; Pt -0.94 2.37 -4.04; Pt 2.43 -0.35 -4.40; Pt 0.49 1.27 -0.68"}}], "doubts": ["Some of these results are doubtful; see the notes after them."], "notes_on_the_results": {"doubts": ["The state at 1.9 Å has a whole plane of the film shifted sideways by 0.3 Å, so its energy may depend on the slab's size.", "The state at 1.9 Å isn't the lowest that was found. A structure with one of the film's atoms moved by over 1.5 Å lies 0.40 eV lower, in rev-vdW-DF2 on the structures' mesh, and such structures weren't sought for themselves."]}, "run_times": ["rev-vdW-DF2 single points on a crystal at several volumes in VASP, 3 runs (2 to 8 atoms): 370 to 790 s each on 16 vCPUs (AMD EPYC).", "RPBE single points on a crystal at several volumes in VASP, 3 runs (2 to 8 atoms): 23 to 208 s each on 16 vCPUs (AMD EPYC).", "BEEF-vdW single points on a crystal at several volumes in VASP, 3 runs (2 to 8 atoms): 384 to 862 s each on 16 vCPUs (AMD EPYC).", "r²SCAN+rVV10 single points on a crystal at several volumes in VASP, 3 runs (2 to 8 atoms): 132 to 845 s each on 16 vCPUs (AMD EPYC).", "a search with the learned potential PET-MAD, 5 runs (64 atoms): 51 to 99 s each on 16 vCPUs (AMD EPYC).", "rev-vdW-DF2 relaxation of a slab in VASP, with the learned potential PET-MAD choosing the steps, 11 runs (64 atoms): 523 to 2,103 s each on 16 vCPUs (AMD EPYC).", "rev-vdW-DF2 single point on a slab in VASP, with Bader's charges by critic2, 7 runs (64 atoms): 338 to 670 s each on 16 vCPUs (AMD EPYC, Intel Xeon).", "RPBE, BEEF-vdW and r²SCAN+rVV10 single points on a slab in VASP, 5 runs (64 atoms): 1,931 to 3,554 s each on 16 vCPUs (AMD EPYC, Intel Xeon).", "rev-vdW-DF2 test for spin in VASP, 5 runs (64 atoms): 1,245 to 10,060 s each on 16 vCPUs (AMD EPYC, Intel Xeon)."]}